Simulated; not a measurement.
{"formula": "Ir2CoSi", "space_group": "Cmcm", "property": "relaxed structure and formation energy", "method": {"name": "r²SCAN", "program": "our DFT code", "known_error": "On magnetic metals in our tests, it missed measured formation enthalpies by 0.08 eV per atom and volumes by 2% on average. Its competing phases and elements may have used any of our builds. Put on one zero, their energies agreed within 0.13 meV per atom in nine of ten, but about one magnetic run in fifty ended in another state."}, "notes": ["A learned potential took the relaxation's first steps, and DFT finished it. No distortion of lower symmetry was looked for, except any that an order of spins or orbitals brings, so the crystal may be unstable against one.", "The values with spin–orbit coupling rest on a further run, with no atom moved and the spins started along c. All the others leave it out. In our tests on six compounds, our DFT code and VASP differed by 0.01 eV per atom on average in the coupling's effect on the formation energy.", "The hull is built from a list of measured and predicted phases of these elements, in the same method. Most of those were relaxed by a learned potential and then loosely by DFT, which in a few left the potential's cell as it was.", "In our tests the cohesive energies of 22 transition metals missed by 0.4 eV per atom on average, and a compound carries its elements' errors in proportion.", "The states at the Fermi level are averaged over about 0.1 eV.", "The formation energy is relative to fcc Ir, ferromagnetic fcc Co (lower in r²SCAN than its usual form) and diamond Si.", "Our list of phases has no other structure of this formula, so none was compared.", "r²SCAN puts the magnetic metals Cr, Fe and Co too low in energy beside many of their compounds, so one that has been made can seem unstable, most of all where that element is among its competing phases. In our tests, the formation energies of CoSb, Co₂P, Zr₂Co, HfCo₂, FeGe, FeSi and Cr₃Si lay about 0.1 to 0.2 eV per atom above measured ones, but those of Pt's alloys with Cr or Fe (CrPt₃, FePt, FePt₃ and Fe₃Pt) lay about as far below.", "r²SCAN can give a metal moments that are too large, or that the real one lacks, and can choose the wrong order."], "caution": "Some of these results are doubtful; see the notes after them.", "structure": {"cell": {"a": 2.791, "b": 10.389, "c": 7.167}, "sites": [["Ir", "8f", 0, 0.1289, 0.0412], ["Co", "4c", 0, 0.4688, 0.25], ["Si", "4c", 0, 0.7599, 0.25]], "relaxed_in": "r²SCAN", "before_relaxation": {"source": "a calculated one from the Alexandria database", "space_group": "Cmcm", "cell": {"a": 2.793, "b": 10.418, "c": 7.244}, "sites": [["Ir", "8f", 0, 0.1286, 0.0452], ["Co", "4c", 0, 0.4676, 0.25], ["Si", "4c", 0, 0.7652, 0.25]]}}, "values": {"formation_energy_eV_per_atom": -0.319, "energy_above_hull_meV_per_atom": 106, "cohesive_energy_eV_per_atom": 6.23, "band_gap_eV": 0.0, "states_at_fermi_level_per_eV_per_atom": 0.52, "unenhanced_sommerfeld_coefficient_mJ_per_K2_per_mol_of_atoms": 1.24, "density_g_per_cm3": 15.07, "volume_Å3_per_atom": 12.99, "magnetic_order": "ferromagnetic", "kind_of_order_is_decided_in_this_method": false, "net_moment_μB_per_formula_unit": 2.32, "formation_energy_with_spin_orbit_eV_per_atom": -0.299, "band_gap_with_spin_orbit_eV": 0.0, "states_at_fermi_level_with_spin_orbit_per_eV_per_atom": 0.55, "dimensions_of_bonding": 3, "is_polar": false, "nearest_neighbours_Å": {"Ir–Si": 2.39, "Co–Si": 2.58}, "neighbours": {"Ir": "3 Si (1 at 2.39 and 2 at 2.46 Å), 4 Co (2 at 2.64 and 2 at 2.71 Å) and 6 Ir at 2.74 to 2.99 Å", "Co": "3 Si (2 at 2.58 and 1 at 3.03 Å), 8 Ir (4 at 2.64 and 4 at 2.71 Å) and 2 Co at 2.79 Å", "Si": "6 Ir (2 at 2.39 and 4 at 2.46 Å), 3 Co (2 at 2.58 and 1 at 3.03 Å) and 2 Si at 2.79 Å"}, "lowest_mixture_of_other_formulas": [{"formula": "Ir3Si2", "space_group": "P-3m1", "share_of_atoms": 0.625, "formation_energy_eV_per_atom": -0.68, "structure_is_by_analogy": true}, {"formula": "Co", "share_of_atoms": 0.25}, {"formula": "Ir", "share_of_atoms": 0.125}], "energy_above_that_mixture_meV_per_atom": 106}, "notes_on_the_results": {"notes": ["The magnetic order is undecided, since the lowest states are too close to rank with confidence."]}, "run_times": {"relaxation_and_ground_state": ["The learned potential PET-OMat, first guess at the structure, which DFT may not use (8 atoms): 14 s on 4 vCPUs (AMD EPYC).", "Our DFT code, r²SCAN single point, 8 runs (8 atoms): from 10 s (96 k-points, spin-polarised) to 28 s (640 k-points, spin-polarised, light settings) on 4 vCPUs, summing to 2.5 min.", "Our DFT code, r²SCAN single point, 12 runs (spin-polarised): from 7 s (16 atoms, 216 k-points, light settings) to 55 s (32 atoms, 120 k-points, light settings) on 16 vCPUs (AMD EPYC), summing to 5.1 min.", "Our DFT code, r²SCAN relaxation, 3 runs (spin-polarised): from 15 s (8 atoms, 432 k-points, 6 steps) to 21 s (16 atoms, 192 k-points, 6 steps) on 16 vCPUs (AMD EPYC), summing to 53 s.", "Our DFT code, r²SCAN single point with band energies (8 atoms, 864 k-points, bands at 355 k-points, spin-polarised): 26 s on 16 vCPUs (Intel Xeon).", "Our DFT code, r²SCAN single point with density of states (8 atoms, 192 k-points, 1,536-point k-mesh for the density of states, spin-polarised): 12 s on 16 vCPUs (AMD EPYC).", "Our DFT code, r²SCAN+SOC single point with density of states (8 atoms, 192 k-points, 1,536-point k-mesh for the density of states): 30 s on 16 vCPUs (AMD EPYC).", "Together these used 2.1 vCPU-hours."]}}